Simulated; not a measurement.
{"material": "Pm-3m RuAl(110) on Im-3m Cs(110)", "family": "joints between two conductors", "design": {"substrate": "Cs", "film": "RuAl", "fit": 1}, "method": "One abrupt interface between two stoichiometric slabs in vacuum, at 0 K, with the film strained to the substrate. Indices are on the axes of each space group's standard setting. Each crystal was relaxed beforehand in r²SCAN+rVV10 in VASP. The learned potential PET-MAD ranked its faces and endings, and with D3 chose the arrangement, and but for magnetic metals and some other magnets set the film's thinning and inner displacements and each slab's far face, which DFT holds as they are. r²SCAN+rVV10 in our DFT code (PAW, 480 eV, dipole correction) relaxed up to 6 Å on each side of the interface, and the same atoms of each slab alone, for up to three pairs of endings. The values are those of the pair with the highest work of separation less the cost of its two cuts, which is the potential's less what the bare slabs gain in DFT.", "check_against_measurements": {"summary": "The works were compared with published values for 30 pairs. The 6 pairs of solid elements, whose values rest on estimated surface energies, were 0.27 J/m² off (root mean square), but the 24 of a metal on a carbide, nitride or boride, mostly measured as liquid drops and then raised by 28% (the median by which the solid metals' calculated surface energies exceed their liquids' measured surface tensions), were 1.3 J/m² too high on average, and their differences hardly beat predicting none (1.15 against 1.26 J/m²). The work functions of 41 faces, nearly all of elements, were 0.31 eV off, and 0.11 eV too low on average. Works between other compounds, and the distance, are unchecked. About a fifth of the library was added after this comparison: most of its magnets, ordered alloys and semimetals, every crystal of over 24 atoms, and those with Pr, Nd or a noble gas.", "properties": {"work of separation": {"bar": "missed, with an error in a change of 1.18 J/m², against a bar of 0.45 and 1.44 for predicting no change", "least_change_taken_as_resolved": "1.45 J/m²"}, "contact potential": {"bar": "missed, with an error in a change of 0.41 eV, against a bar of 0.30 and 0.82 for predicting no change", "least_change_taken_as_resolved": "0.45 eV"}}}, "warnings": ["Nothing tests how far the two crystals would react in time, or whether this interface could be grown. Other faces, endings or oxygen contents can give very different values."], "substrate": {"formula": "Cs", "space_group": "Im-3m", "lattice_lengths_A": [6.161, 6.161, 6.161], "face": "(110)", "cells_in_the_ending": 1, "outer_planes_before_relaxing": "Cs, Cs at 4.4 Å", "bare_work_function_eV": 2.11}, "film": {"formula": "RuAl", "space_group": "Pm-3m", "lattice_lengths_A": [2.979, 2.979, 2.979], "face": "(110)", "cells_in_the_ending": 1, "outer_planes_before_relaxing": "RuAl, RuAl at 2.1 Å", "on_the_relaxed_bare_face": "each element's outermost atom lies at a depth of 0.0 Å for Ru and 0.0 Å for Al", "note": "The lattice lengths are the unstrained crystal's, and the bare levels the strained film's.", "bare_work_function_eV": 4.77}, "fit": "2 cells of RuAl(110) on 1 of Cs(110), with [1-1-1] along [1-1-1], in 26.8 Å² and 27 atoms; the film is strained by +3.4% and +3.4% in the plane and −2.3% along its normal", "values": {"work_of_separation_J_per_m2": 1.1, "shortest_distance_across_A": 2.93, "contact_potential_eV": 2.67}, "standard_errors": {}, "definitions": {"work_of_separation_J_per_m2": "The energy to part the interface into two relaxed slabs, with the film still strained.", "shortest_distance_across_A": "The shortest distance between an atom of the substrate and one of the film.", "contact_potential_eV": "The film's work function less the substrate's, on the bare faces that join."}, "search": ["the learned potential PET-MAD, with D3's dispersion, relaxed 32 placings, and has a work of separation of 0.97 J/m² for this one", "RuAl ends, before relaxing and in one cell of its face, in RuAl, RuAl at 2.1 Å"], "other_endings": [], "bonding": "shortest distance across 2.93 Å (Ru–Cs, the film's atom first); contacts within 1.17 times their covalent radii and 0.7 Å of both atoms' shortest: Ru–Cs 3.7 per nm² at 2.93 Å", "structure": {"cell_A": [[5.335, 0.0, 0.0], [-1.778, 5.03, 0.0], [0.0, 0.0, 35.84]], "symbols": "Cs Cs Cs Ru Al Ru Al Ru Al Ru Al Ru Al Ru Al Ru Al Ru Al Ru Al Ru Al Ru Al Ru Al", "substrate_atoms": 3, "positions_from_the_learned_potential_A": [[-1.78, 5.03, 7.09], [1.78, 2.52, 11.44], [4.51, 0.35, 15.6], [2.67, 1.58, 28.75], [-0.0, 1.58, 28.73], [0.89, 2.83, 26.72], [1.78, 0.32, 26.75], [2.67, 1.57, 24.7], [-0.0, 1.58, 24.68], [0.89, 2.83, 22.64], [1.78, 0.32, 22.66], [2.67, 1.57, 20.62], [0.01, 1.59, 20.58], [0.89, 2.83, 18.52], [1.78, 0.32, 18.63], [-0.89, 4.09, 28.75], [1.78, 4.09, 28.73], [4.45, 0.32, 26.72], [3.56, 2.83, 26.75], [-0.89, 4.09, 24.7], [1.78, 4.09, 24.68], [4.44, 0.32, 22.63], [3.56, 2.83, 22.66], [-0.89, 4.09, 20.62], [1.77, 4.08, 20.58], [4.45, 0.32, 18.56], [3.55, 2.84, 18.63]], "relaxed_positions_A": [[-1.78, 5.03, 7.09], [1.78, 2.52, 11.44], [4.51, 0.35, 15.62], [2.67, 1.58, 28.77], [0.0, 1.58, 28.75], [0.89, 2.83, 26.73], [1.78, 0.32, 26.77], [2.67, 1.58, 24.72], [0.0, 1.58, 24.7], [0.89, 2.83, 22.64], [1.78, 0.32, 22.66], [2.68, 1.57, 20.62], [0.01, 1.59, 20.57], [0.89, 2.83, 18.53], [1.79, 0.32, 18.6], [-0.88, 4.09, 28.77], [1.78, 4.09, 28.75], [4.45, 0.32, 26.73], [3.56, 2.83, 26.77], [-0.89, 4.09, 24.72], [1.78, 4.09, 24.7], [4.45, 0.32, 22.64], [3.56, 2.83, 22.66], [-0.89, 4.09, 20.62], [1.78, 4.08, 20.57], [4.45, 0.32, 18.55], [3.56, 2.84, 18.6]], "largest_force_eV_per_A": 0.023}, "run_times": ["structure search with the learned potential PET-MAD and D3 (27 atoms): 76 s on 16 vCPUs (AMD EPYC).", "r²SCAN+rVV10 relaxation of a slab in our DFT code, 2 runs (3 to 27 atoms): 17 to 55 s each on 16 vCPUs (AMD EPYC, Intel Xeon).", "r²SCAN+rVV10 single point of a slab in our DFT code, 2 runs (3 to 27 atoms): 8 to 65 s each on 16 vCPUs (AMD EPYC).", "r²SCAN+rVV10 relaxation of a slab in our DFT code (24 atoms): 18 s on 16 vCPUs (AMD EPYC).", "r²SCAN+rVV10 single point of a slab in our DFT code (24 atoms): 11 s on 16 vCPUs (AMD EPYC)."]}